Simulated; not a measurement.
{"formula": "BaTe", "space_group": "P6_3/mmc", "property": "point defect", "of": {"defect": "interstitial H"}, "method": {"name": "r²SCAN+rVV10 supercell at one k-point, searched from several starting structures in PBEsol, corrected for its size, and set against HSE06's band edges", "program": "VASP 6.6.1, with our DFT code for the band edges and the permittivity, and pydefect 0.10.1 for the correction", "known_error": "Hydrogen's levels were 0.07 eV from measured ones on average in eight semiconductors; formation energies were 0.5 eV off for Schottky and Frenkel pairs, nearly all in halides, and a like calculation of neutral oxygen vacancies was 0.8 eV off."}, "notes": ["Charges from +1 to −1 were calculated, in a supercell of 48 atoms whose images lie 9.6 Å apart. There, at one mean-value k-point, away from Γ, VASP relaxed ten defect structures with PBEsol, and then, with r²SCAN+rVV10, the best at each charge that the defect held. A relaxation stops, often at its first step in the second functional, once it is predicted to gain under 4 meV more in the first or 8 meV in the second, and that gain is counted. One that runs out of steps may have up to 50 meV left. The size correction (after Kumagai and Oba) uses a static permittivity of 9.3 to 13.2 by axis.", "H₂ is taken as no richer than at 1000 K and 1 bar, and all else is at 0 K.", "Only the nearest neighbours are listed, so longer bonds may be left out.", "The remaining notes are on the crystal's structure and ground state.", "The gap in r²SCAN+rVV10 is typically 20 to 30% too narrow, by our tests."], "structure": {"cell": {"a": 4.803, "c": 8.586}, "sites": [["Ba", "2c", "1/3", "2/3", 0.25], ["Te", "2a", 0, 0, 0]], "relaxed_in": "r²SCAN+rVV10", "starting_structure": "a calculated one from the Alexandria database"}, "values": {"host_band_gap_eV": 2.01, "stable_charges": [1, -1], "transition_levels": [{"charges": "+1/-1", "above_valence_band_eV": 0.73, "below_conduction_band_eV": 1.28}], "formation_energy_with_fermi_level_at_valence_band_top_eV": {"+1": 0.92, "-1": 2.38}, "formation_energy_with_fermi_level_in_mid_gap_eV": 1.37, "growth_for_these_energies": {"favours_the_defect": "most", "chemical_potentials_from_elements_at_0_K_eV": {"H": -0.71}, "in_equilibrium_with": ["H₂ gas at 1000 K and 1 bar"]}}, "ground_state": {"method": "r²SCAN+rVV10", "program": "our DFT code", "energy_above_hull_meV_per_atom": 79, "magnetic_order": "none"}, "notes_on_the_results": {"notes": ["Aligned by the mean electrostatic potential, HSE06's valence-band top lies 0.24 eV below r²SCAN+rVV10's, and its conduction-band bottom 0.24 eV above r²SCAN+rVV10's, whose gap is 1.53 eV with the supercell's settings. These values leave out spin–orbit coupling, which narrows the ground state's gap by 0.09 eV. Unless it is said below, a deep level stays put while those edges move, so its depth changes by that edge's shift.", "The level (+1/−1) takes more than one electron at once (negative U), and there the charge 0 lies 0.39 eV higher with its hole self-trapped (and its self-interaction taken out).", "At a charge of +1, it has 1 Te at 1.82 Å. At a charge of −1, it has 3 Ba at 2.57 to 2.60 Å.", "The following capture's numbers are only for information, and aren't settled, since one of its two states is never stable. At a charge of 0 the defect can capture an electron from the conduction-band bottom, which frees 1.67 eV. The atoms then move, by 4.2 amu^½ Å in mass-weighted distance, and give 1.09 eV to phonons, so the emission peaks at 0.58 eV. Of that relaxation, 0.05 eV is the correction for the cell's size, mostly for the ions' polarisation beyond it. The motion and its forces are only those within the cell. By the forces that set off that motion, the phonons' mean energy is 52 meV, and so the Huang–Rhys factor is 21. That makes the band 0.56 eV wide at half its height in the cold, and 0.64 eV at 300 K. The two states' parabolas cross 0.08 eV up, which is the classical barrier to capture without light. Any error in HSE06's gap passes into these energies. This capture is at the level (0/−1), 0.34 eV above the valence-band top and 1.67 eV below the conduction-band bottom. That isn't among the levels above, since the state at a charge of 0 misses being stable by 0.39 eV where it comes nearest. In that state the hole traps itself. 36% of its orbital is on one Te, with 24% on one H and 13% in all on two Ba nearby. The Te's 6 bonds to Ba, of 3.45 to 3.51 Å, change by between −0.02 and +0.08 Å. Of the atoms that hold it, one H and one Te close from 3.57 to 2.36 Å.", "With the Fermi level at the valence-band top, the formation energy is 2.04 eV at a charge of 0. By these runs that charge is never stable.", "The remaining notes are on the crystal's structure and ground state.", "The crystal lies 79 meV per atom above another structure of this formula, a measured one (COD 9008602) in space group Fm-3m."]}, "run_times": {"this_property": ["Our DFT code, r²SCAN single point, 2 runs (4 atoms): 4 s (75 k-points) and 5 s (320 k-points) on 4 vCPUs (AMD EPYC).", "Our DFT code, r²SCAN single point with band energies, 3 runs (4 atoms): from 5 s (75 k-points, bands at 19 k-points) to 7 s (144 k-points, bands at 4 k-points) on 4 vCPUs, summing to 19 s.", "Our DFT code, HSE06 single point with band energies (4 atoms, 75 k-points, bands at 1 k-point): 20 s on 16 vCPUs (Intel Xeon).", "Our DFT code, r²SCAN DFPT Γ-point phonons, permittivity and Born charges with their ground state (4 atoms, 144 k-points, 405-point k-mesh for the density and further k-points of its own for the field's response): 99 s on 4 vCPUs (Intel Xeon).", "pydefect, finite-size charge corrections, 18 runs: 2 to 5 s each on 4 vCPUs, summing to 53 s.", "Its runs, timed or not, include those on the perfect crystal, and any on an element, but not those behind its hull of competing phases."]}}